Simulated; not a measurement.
{"formula": "Mg3HgO4", "space_group": "Pmn2_1", "property": "spin–orbit splittings at the band edges", "method": {"name": "r²SCAN with spin–orbit coupling", "program": "dft", "known_error": "In our tests on 11 semiconductors with no atom heavier than tellurium, r²SCAN's split-off energies were typically 5% under the measured ones (in Carrier and Wei, arXiv:cond-mat/0403409), while its gaps are usually too narrow, and its spin splittings have had only one test against measurement (Sakano et al., arXiv:1205.3005)."}, "notes": ["The bands, and so the gap, were made self-consistent with spin–orbit coupling, with no atom moved.", "Coordinates of k are in the reciprocal axes of the conventional cell.", "The remaining notes are on the crystal's structure and ground state.", "The gap in r²SCAN is typically 20 to 30% too narrow, by our tests."], "values": {"r²SCAN_gap_without_the_coupling_eV": 1.66, "r²SCAN_gap_with_the_coupling_eV": 1.63, "valence_top_at": "zone-boundary point k = (0.5, 0, 0.5)", "conduction_bottom_at": "Γ", "valence_spin_splitting_meV": 0, "conduction_spin_splitting_meV": 0, "conduction_spin_splitting_coefficient_α_eV_Å": "under 0.05"}, "structure": {"cell": {"a": 6.709, "b": 5.802, "c": 5.372}, "sites": [["Mg", "2a", 0, 0.1748, 0], ["Mg", "4b", 0.2488, 0.6645, 0.9991], ["Hg", "2a", 0, 0.8349, 0.4976], ["O", "2a", 0, 0.2065, 0.3661], ["O", "2a", 0, 0.8409, 0.9268], ["O", "4b", 0.225, 0.3499, 0.8647]], "relaxed_in": "r²SCAN", "starting_structure": "a calculated one from the Alexandria database"}, "ground_state": {"method": "r²SCAN", "program": "dft", "energy_above_hull_meV_per_atom": 128, "magnetic_order": "none"}, "notes_on_the_results": {"notes": ["Without the coupling, neither edge is a threefold level that lies clear of the other bands, so no split-off energy is given.", "Spins at the valence edge: the band's two branches lie within 1 meV of each other. At the zone-boundary point k = (0.5, 0, 0.5) the level is fourfold, or nearly, so no one linear coefficient describes it. In the directions that were tried, a step of 0.004 Å⁻¹ parts the two levels nearest the gap as an α of up to 0.06 eV Å would, which doesn't count.", "Spins at the conduction edge: the band's two branches lie within 1 meV of each other. Near Γ they have no splitting that is linear in k, or one with a coefficient under 0.05 eV Å. The fit gives about 0.020, which is too small to be resolved here."]}, "run_times": {"this_property": ["r²SCAN+SOC single point with band energies (16 atoms, 48 k-points, with a search for the band edges over many further k-points): 43 s on 16 vCPUs (AMD EPYC)."]}}